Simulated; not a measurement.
{"formula": "Sc8PdAg2", "space_group": "C2/m", "property": "magnetic ground state among collinear orders", "method": {"name": "r²SCAN", "program": "dft", "known_error": "On metals with no moment on V to Ni or in an f shell in our tests, it told rightly whether a magnet has a net moment or is an antiferromagnet in 4 of 7, gave moments to 7 of 18 that have no magnetic order, and made weak magnets' moments several times too large. Its competing phases and elements may have used any of our builds. Put on one zero, their energies agreed within 0.13 meV per atom in nine of ten, but about one magnetic run in fifty ended in another state."}, "notes": ["The moments are spins alone, and a site's is that within a sphere whose radius is about 0.4 of its atom's shortest bond.", "A label such as Sc1 counts that element's sites, in the structure's order."], "caution": "Some of these results are doubtful; see the notes after them.", "values": {"magnetic_order": "antiferromagnetic", "kind_of_order_is_decided_in_this_method": false, "net_moment_μB_per_formula_unit": 0.0, "site_moments_μB": {"Sc1": [0.22, -0.22], "Sc4": [0.11, -0.11], "Pd": [0.07, -0.07]}, "list_of_orders": [{"order": "the ground state's order (spins opposed in none of the Sc1–Sc1 pairs at 4.88 Å, all at 5.48 Å, none at 5.54 Å and none at 7.38 Å)", "energy_meV_per_magnetic_atom": -2.3}, {"order": "parallel spins", "energy_meV_per_magnetic_atom": 0}, {"order": "spins opposed in none of the Sc1–Sc1 pairs at 4.88 Å, none at 5.48 Å, all at 5.54 Å and all at 7.38 Å", "energy_meV_per_magnetic_atom": 2.4}, {"order": "spins opposed in none of the Sc1–Sc1 pairs at 4.88 Å, all at 5.48 Å, all at 5.54 Å and all at 7.38 Å", "energy_meV_per_magnetic_atom": 2.7}]}, "structure": {"cell": {"a": 16.125, "b": 4.875, "c": 6.452, "beta": 108.73}, "sites": [["Sc", "4i", 0.0927, 0, 0.444], ["Sc", "4i", 0.1634, 0, 0.9649], ["Sc", "4i", 0.3042, 0, 0.7031], ["Sc", "4i", 0.4746, 0, 0.2208], ["Pd", "2a", 0, 0, 0], ["Ag", "4i", 0.3175, 0, 0.2954]], "relaxed_in": "r²SCAN", "starting_structure": "a calculated one from the Alexandria database"}, "ground_state": {"method": "r²SCAN", "program": "dft", "energy_above_hull_meV_per_atom": 58}, "notes_on_the_results": {"notes": ["By their coarse meshes of k-points, the list's energies can be several meV off.", "The magnetic order is undecided, since the lowest states are too close to rank with confidence. One of them has a net moment of 1.7 μB per formula unit, and the values are for another. Spins are parallel out to 4.87 Å, and opposed in all of the Sc1–Sc1 pairs at 5.46 Å and in none at 5.55 Å. DFT often gives a metal weak moments that the real one lacks, so this one's may not be real.", "This is the lowest state found from 14 collinear starts. The list's distances and energies, per magnetic atom, are from rougher runs with fewer k-points, on the structure relaxed from parallel spins. With the two compared states relaxed and with the full k-points, this state lies 2.7 meV per magnetic atom below parallel spins. The list leaves out further states, from +4.0 up. The atoms that count as magnetic here are half of the Sc."]}}